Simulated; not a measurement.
{"formula": "Na3RuH7", "space_group": "P4_2/mnm", "property": "lattice thermal conductivity", "of": {"temperature_K": 300}, "method": {"name": "the phonons' Boltzmann equation with three-phonon, four-phonon and isotope scattering, and wave-like tunnelling between branches, on forces from r²SCAN", "program": "The DFT code, phono3py 4.13 and FourPhonon 1.3, with our own scripts for the force constants", "known_error": "In our tests near 300 K, some in PBEsol, crystals that were too anharmonic for this method or had imaginary modes came out at 0.3 to 4 times the measured value."}, "notes": ["An element's sites are numbered in the order in which the structure lists them.", "Wavevectors q are in the reciprocal axes of the conventional cell.", "The remaining notes are on the crystal's structure and ground state.", "The gap in r²SCAN is typically 20 to 30% too narrow, by our tests."], "caution": "Some of these results are doubtful; see the notes after them.", "values": {"conductivity_W_per_m_K": null}, "structure": {"cell": {"a": 9.477, "c": 5.244}, "sites": [["Na", "4f", 0.1158, 0.1158, 0], ["Na", "8i", 0.2003, 0.4663, 0], ["Ru", "4g", 0.2018, 0.7982, 0], ["H", "4g", 0.3248, 0.6752, 0], ["H", "8i", 0.0688, 0.6747, 0], ["H", "8j", 0.2577, 0.2577, 0.207], ["H", "8j", 0.3955, 0.3955, 0.3027]], "relaxed_in": "r²SCAN", "starting_structure": "a measured one, of the deuterated compound, from the Crystallography Open Database"}, "ground_state": {"method": "r²SCAN", "program": "dft", "energy_above_hull_meV_per_atom": 0, "magnetic_order": "none"}, "notes_on_the_results": {"notes": ["The conductivity isn't settled, since the calculation gives its phonons a mean width of 15.7% of their frequencies, counting none as over 100%, which is too wide for the method, whose limit is 8%. That width may be the method's error, since the crystal has stiff bonds, with phonons up to 2078 cm⁻¹, and where such bonds swing, as in a molecular ion, this method can overstate four-phonon scattering. Without four-phonon scattering, whose calculated rates are unsure once they are so high, the mean width would be 5.8%. The fitted force constants give no imaginary phonon.", "The solution itself came to 1.09 W/(m K), as a mean over directions. That and the figures below may be far off, and count as no values. In our tests, crystals that were too anharmonic mostly came out at 0.4 to 0.9 times their measured conductivities, but CuI at 4 times. The force constants were fitted to the forces in 32 randomly displaced supercells, with Born charges found by perturbation theory with r²SCAN.", "By direction, the solution came to 1.00 W/(m K) in the plane of a and b, and 1.29 along c.", "The heat capacity is 2.07 MJ/(m³ K). In displacements as large as classical thermal motion's, the cubic forces are 21% of the harmonic ones. The strongest bonds set that figure, which says little of a loosely held atom. Over all the modes, most of which carry little heat, the phonons' widths are on average 15.7% of their frequencies, and would be 5.8% without four-phonon scattering. Four-phonon collisions make 35% of the scattering of those that carry the heat.", "Half of the heat is carried by phonons below 53 cm⁻¹, and nine tenths below 148, in a spectrum that reaches 2078 and whose widest gap runs from 1007 to 1382. Half is carried by free paths of over 6.4 nm, in modes that hold 0.94% of the heat capacity. Half is carried by phonons that are faster than 2.3 km/s, and half by those that live longer than 2.5 ps. These medians follow whichever modes still carry the heat, so more scattering can raise them.", "By frequency, 27% of the heat is carried below 40 cm⁻¹, and from there, in steps of 20 cm⁻¹, the shares are 34, 16, 5, 4, 4, 2, 2 and 2%, with 5% above 200. By branch, counted from the lowest at each wavevector, the first 6 carry 24, 21, 8, 8, 11 and 1%, and the other 126 together 27%.", "These are the 8 modes with the largest shares of the heat on this mesh of 63 wavevectors, each with its number of equivalent wavevectors, its frequency, speed and lifetime, and their joint share: branch 1 at q = (1/3, 0, 1/7), ×8, 37 cm⁻¹, 2.3 km/s, 4.6 ps, 7.5%; branch 1 at q = (1/3, 0, 0), ×4, 28 cm⁻¹, 2.2 km/s, 7.4 ps, 7.4%; branch 2 at q = (1/3, 0, 1/7), ×8, 42 cm⁻¹, 2.5 km/s, 3.8 ps, 7.2%; branch 4 at q = (0, 0, 1/7), ×2, 43 cm⁻¹, 4.5 km/s, 4.6 ps, 6.2%; branch 2 at q = (1/3, 0, 0), ×4, 31 cm⁻¹, 2.5 km/s, 4.5 ps, 5.7%; branch 5 at q = (1/3, 0, 0), ×4, 57 cm⁻¹, 4.2 km/s, 1.6 ps, 5.6%; branch 5 at q = (1/3, 0, 1/7), ×8, 66 cm⁻¹, 3.2 km/s, 1.3 ps, 4.1%; branch 3 at q = (1/3, 1/3, 0), ×4, 50 cm⁻¹, 2.8 km/s, 2.6 ps, 3.3%. The modes nearest Γ also stand for the longer waves that the mesh misses, so their shares, and those of the lowest frequencies, depend on the mesh. The four-phonon rates are sampled at random, so the lifetime and share of a mode that is scattered mostly that way can be far off.", "It would be 52% higher without four-phonon scattering, 1% higher with one isotope of each element, and 1% higher by relaxation times. Tunnelling between modes gives 46% of it, or 0.51 W/(m K), which is left out of the shares of the heat above. Our own correction for the longest sound waves, which phono3py's mesh samples poorly, gives 12% of the conductivity. In grains of 100 nm, whose walls scatter every phonon, it is 1.04 W/(m K), or 95% as much. That includes 0.51 W/(m K) of tunnelling, which was calculated again with the walls' scattering added to the modes' widths. Of the heat in those grains, tunnelling aside, half is carried below 55 cm⁻¹ and nine tenths below 154, and the lowest three branches carry 52%. With tunnelling, the conductivity within such a grain is 0.96 W/(m K) along a, 0.96 along b and 1.22 along c. Tunnelling isn't calculated again for the mean values without four-phonon scattering and with one isotope of each element, but is held at 0.51 W/(m K).", "By the fitted force constants, the lowest optical mode at Γ is 29 cm⁻¹, moving the atoms mostly perpendicular to c, with 59% of its kinetic energy on Ru and 37% on Na (25% on Na2 and 12% on Na1); and the lowest mode of the waves that double the cell, at X, is 39 cm⁻¹, moving the atoms mostly perpendicular to c, with 57% of its kinetic energy on Ru and 39% on Na (27% on Na2 and 12% on Na1). Under 40 cm⁻¹ the fit can be off by tens of cm⁻¹, and can hide a weak instability. A mode can be low because its atoms are heavy, so these shares needn't show which atom is held most loosely.", "At 300 K its phonons are strongly damped. Heat then also shifts their frequencies, which is left out, and can change the value by a third or more. The widths and the four-phonon share may be too high, and the conductivity too low, since the crystal has stiff bonds, with phonons up to 2078 cm⁻¹, and where such bonds swing, as in a molecular ion, this method can overstate four-phonon scattering. Hydrogen's zero-point motion is large, and its effect on the force constants is left out. In our test, r²SCAN gave LiH 1.5 times its measured conductivity, and NaH 3 times a pressed pellet's.", "A separate calculation of its harmonic spectrum, by frozen waves, found no imaginary mode at its own wavevectors."]}, "run_times": {"this_property": ["Drawing of randomly displaced supercells: 4 s on 4 vCPUs (AMD EPYC).", "r²SCAN single point, 36 runs: from 14 s (132 atoms, 2×2×2 k-mesh) to 56 s (220 atoms, 9 k-points) on 16 vCPUs (AMD EPYC), summing to 13 min.", "r²SCAN DFPT permittivity and Born charges with their ground state (44 atoms, 45 k-points, further k-points of its own for the field's response): 23 s on 16 vCPUs (AMD EPYC).", "phono3py and FourPhonon, phonon Boltzmann transport with three-phonon scattering and randomly sampled four-phonon processes, after a fit of force constants to given forces (44 atoms, 63 three-phonon q-points): 3.1 min on 16 vCPUs (Intel Xeon).", "Together these used 4.5 vCPU-hours."]}}